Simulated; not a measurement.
{"formula": "Y2NiRh", "space_group": "Amm2", "property": "relaxed structure and formation energy", "method": {"name": "r²SCAN", "program": "dft", "known_error": "On alloys and other crystals with few anions or none in our tests, it missed measured formation enthalpies by 0.05 eV per atom and volumes by 1.5% on average. Its competing phases and elements may have used one too. Put on one zero, their energies agreed within 0.13 meV per atom in nine of ten, but about one magnetic run in fifty ended in another state."}, "notes": ["A learned potential took the relaxation's first steps, and DFT finished it. No distortion of lower symmetry was looked for, except any that an order of spins or orbitals brings, so the crystal may be unstable against one.", "The hull is built from a list of measured and predicted phases of these elements, in the same method. Most of those were relaxed by a learned potential and then loosely by DFT, which in a few left the potential's cell as it was.", "In our tests the cohesive energies of 22 transition metals missed by 0.4 eV per atom on average, and a compound carries its elements' errors in proportion.", "The states at the Fermi level are averaged over about 0.1 eV.", "A label such as Y1 counts that element's sites, in the structure's order.", "The formation energy is relative to hcp Y (ferromagnetic in r²SCAN, unlike the real metal; the moments lower that metal by about 40 meV per Y atom), ferromagnetic fcc Ni and fcc Rh."], "values": {"formation_energy_eV_per_atom": -0.61, "energy_above_hull_meV_per_atom": 14, "cohesive_energy_eV_per_atom": 5.19, "band_gap_eV": 0.0, "states_at_fermi_level_per_eV_per_atom": 0.54, "unenhanced_sommerfeld_coefficient_mJ_per_K2_per_mol_of_atoms": 1.28, "density_g_per_cm3": 6.82, "volume_Å3_per_atom": 20.65, "magnetic_order": "none", "dimensions_of_bonding": 3, "is_polar": true, "nearest_neighbours_Å": {"Ni–Rh": 2.58, "Y–Ni": 2.88, "Y–Rh": 2.88}, "neighbours": {"Y1": "4 Rh at 2.88 Å, 3 Ni (1 at 2.98 and 2 at 3.01 Å) and 6 Y (4 at 3.61 and 2 at 3.62 Å)", "Y2": "4 Ni at 2.88 Å, 3 Rh (2 at 3.00 and 1 at 3.01 Å) and 6 Y (4 at 3.61 and 2 at 3.62 Å)", "Ni": "2 Rh at 2.58 Å (103° apart) and 7 Y (4 at 2.88, 1 at 2.98 and 2 at 3.01 Å)", "Rh": "2 Ni at 2.58 Å (103° apart) and 7 Y (4 at 2.88, 2 at 3.00 and 1 at 3.01 Å)"}, "shortest_distances_of_other_pairs_Å": {"Ni–Ni": 3.86, "Rh–Rh": 3.86}, "lowest_mixture_of_other_formulas": [{"formula": "YRh", "space_group": "Pm-3m", "share_of_atoms": 0.5, "formation_energy_eV_per_atom": -0.874, "structure_is_from": "the Materials Project"}, {"formula": "YNi", "space_group": "Pnma", "share_of_atoms": 0.5, "formation_energy_eV_per_atom": -0.374, "structure_is_from": "the Materials Project"}], "energy_above_that_mixture_meV_per_atom": 14}, "structure": {"cell": {"a": 4.039, "b": 3.861, "c": 10.594}, "sites": [["Y", "2a", 0, 0, 0], ["Y", "2b", 0.5, 0, 0.2835], ["Ni", "2a", 0, 0, 0.7183], ["Rh", "2b", 0.5, 0, 0.5673]], "relaxed_in": "r²SCAN", "before_relaxation": {"source": "a calculated one from the Alexandria database", "space_group": "Amm2", "cell": {"a": 4.171, "b": 3.822, "c": 10.537}, "sites": [["Y", "2a", 0, 0, 0], ["Y", "2b", 0.5, 0, 0.283], ["Ni", "2a", 0, 0, 0.7189], ["Rh", "2b", 0.5, 0, 0.5648]]}}, "notes_on_the_results": {"notes": ["Another structure of this formula, one from Alexandria in space group P2_1/m, lies 4 meV per atom below the crystal, which counts as a tie, and has nearly the same volume.", "The relaxed crystal is itself among the listed phases, one from Alexandria.", "No lower state came from starting with parallel or opposed spins."]}, "run_times": {"relaxation_and_ground_state": ["The learned potential PET-OMat, first guess at the structure, which DFT may not use (4 atoms): 10 s on 4 vCPUs (AMD EPYC).", "r²SCAN single point, 11 runs: from 10 s (4 atoms, 120 k-points, spin-polarised) to 35 s (8 atoms, 200 k-points, spin-polarised, light settings) on 4 vCPUs (AMD EPYC), summing to 3.1 min.", "r²SCAN single point (8 atoms, 270 k-points, spin-polarised, light settings): 17 s on 16 vCPUs (AMD EPYC).", "r²SCAN relaxation (4 atoms, 480 k-points, 6 steps): 19 s on 4 vCPUs (AMD EPYC).", "r²SCAN relaxation (4 atoms, 2,646 k-points, 6 steps): 36 s on 16 vCPUs (AMD EPYC).", "r²SCAN single point with band energies (4 atoms, 560 k-points, bands at 428 k-points): 21 s on 4 vCPUs (AMD EPYC).", "Together these used 30 vCPU-minutes."]}}